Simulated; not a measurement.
{"formula": "LuNbO4", "space_group": "C2/c", "property": "point defect", "of": {"defect": "interstitial H"}, "method": {"name": "DD-RSH-CAM supercell at one k-point, with the atoms held where r²SCAN left them after a search in PBEsol, and corrected for its size", "program": "VASP 6.6.1, with our DFT code for the band gap and the permittivities, and pydefect 0.10.1 for the correction", "known_error": "Hydrogen's levels were 0.13 eV from measured ones on average in eight semiconductors, though in wide gaps it came out deep where a shallow state is also seen."}, "notes": ["Charges from +1 to −1 were calculated, in a supercell of 60 atoms whose images lie 9.7 Å apart. There, at one mean-value k-point, away from Γ, VASP relaxed twelve defect structures with PBEsol, and then, with r²SCAN, the best at each charge that the defect held. A relaxation stops, often at its first step in the second functional, once it is predicted to gain under 4 meV more in the first or 8 meV in the second, and that gain is counted. One that runs out of steps may have up to 50 meV left. The size correction (after Kumagai and Oba) uses a static permittivity of 14 to 30 by axis.", "VASP then ran DD-RSH-CAM on three of the defect's structures and on the perfect cell, with the atoms held. Those are the states that were stable in r²SCAN or might become so, and the hybrid hasn't tested any other charge. The valence-band top is the perfect cell's highest level, moved by r²SCAN's step from its k-point to the true top, and the gap of 6.3 eV is DD-RSH-CAM's by our DFT code. DD-RSH-CAM's share of exact exchange falls from 100% at short range to 22% at long range, which is the inverse of the crystal's electronic permittivity, and is half way between at 0.3 Å. Where a band edge is made of d levels whose shell isn't full, DD-RSH-CAM's gap can be far too wide: by 1 to 3 eV in the monoxides from MnO to NiO (Liu et al., 2020, J. Phys.: Condens. Matter 32, 015502). In our tests it is 0.7 eV too wide in TiO₂, whose shell is empty, and in LiCoO₂, whose cobalt has no moment, it is 6.5 eV where HSE06 gives 4.2.", "Only its likeliest places were calculated, so a lower one may have been missed. Only the nearest neighbours are listed, so longer bonds may be left out.", "The remaining notes are on the crystal's structure and ground state.", "In a wide-gap oxide of Ti, V, Nb, Ta, Mo or W, the gap in r²SCAN is typically 0 to 15% below the measured edge of absorption, by our tests."], "values": {"host_band_gap_eV": 6.3, "stable_charges": [1, 0, -1], "transition_levels": [{"charges": "+1/0", "above_valence_band_eV": 4.59, "below_conduction_band_eV": 1.7}, {"charges": "0/-1", "above_valence_band_eV": 5.01, "below_conduction_band_eV": 1.29}]}, "structure": {"cell": {"a": 7.014, "b": 10.833, "c": 5.054, "beta": 132.17}, "sites": [["Lu", "4e", 0, 0.1282, 0.25], ["Nb", "4e", 0, 0.6097, 0.25], ["O", "8f", 0.1651, 0.2881, 0.6631], ["O", "8f", 0.2499, 0.0324, 0.793]], "relaxed_in": "r²SCAN", "starting_structure": "a calculated one from the Materials Project"}, "ground_state": {"method": "r²SCAN", "program": "our DFT code", "energy_above_hull_meV_per_atom": 0, "magnetic_order": "none"}, "notes_on_the_results": {"notes": ["As the Fermi level rises through the gap, the defect's charge goes from +1 to 0, then −1. (+1/0) lies 4.59 eV above the valence-band top and 1.70 eV below the conduction-band bottom. (0/−1) lies 5.01 eV above the valence-band top and 1.29 eV below the conduction-band bottom.", "Counting from the valence-band top, the study from r²SCAN's energies, in HSE06's gap of 5.2 eV, has (+1/−1) at 3.95 eV. That puts (+1/−1) 1.27 eV below HSE06's conduction-band bottom.", "At a charge of +1, it has 1 O at 0.99 Å. At a charge of 0, with one unpaired electron and 90% of the atoms' spin on one Nb, it has 1 O at 0.98 Å. At a charge of −1, it has 1 Nb at 1.80 Å, 2 O at 2.09 to 2.13 Å and 1 Lu at 2.15 Å."]}, "run_times": {"this_property": ["Our DFT code, r²SCAN DFPT permittivity and Born charges with their ground state (12 atoms, 75 k-points, further k-points of its own for the field's response): 8 s on 4 vCPUs (AMD EPYC 9R45).", "Our DFT code, RPA@r²SCAN dielectric matrix at one q-point with its ground state (12 atoms, 6 k-points, 1,277 empty bands, 150 eV screening cutoff): 20 s on 16 vCPUs (AMD EPYC).", "Our DFT code, DD-RSH-CAM single point (12 atoms, 45 k-points): 38 s on 16 vCPUs (AMD EPYC).", "Our DFT code, DD-RSH-CAM's screened stand-in single point with band energies (12 atoms, 45 k-points, bands at 6 k-points): 57 s on 16 vCPUs (AMD EPYC).", "Our DFT code, r²SCAN single point (12 atoms, 75 k-points): 7 s on 4 vCPUs (AMD EPYC).", "Our DFT code, HSE06 single point with band energies (12 atoms, 45 k-points, bands at 6 k-points): 54 s on 16 vCPUs (AMD EPYC).", "Our DFT code, r²SCAN single point with band energies (12 atoms, 128 k-points, bands at 4 k-points): 8 s on 4 vCPUs (AMD EPYC).", "Our DFT code, r²SCAN DFPT Γ-point phonons, permittivity and Born charges with their ground state (12 atoms, 75 k-points, further k-points of its own for the field's response): 22 s on 16 vCPUs (AMD EPYC).", "pydefect, finite-size charge corrections, 14 runs: 2 to 4 s each on 4 vCPUs, summing to 40 s.", "Its runs, timed or not, include those on the perfect crystal, and the semilocal search for the defect's structures."]}}